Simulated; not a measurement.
{"formula": "KLi2MoF6", "space_group": "C2", "property": "magnetic ground state among collinear orders", "method": {"name": "r²SCAN+U (U = 2.7 eV on Mo)", "program": "dft", "known_error": "On oxides and halides with a U in our tests, it told rightly whether a magnet has a net moment or is an antiferromagnet in 158 of 184, missed measured ordered moments by 0.3 μB on average, and gave an order to 10 of 11 that really have none. Its competing phases and elements may have used any of our builds. Put on one zero, their energies agreed within 0.13 meV per atom in nine of ten, but about one magnetic run in fifty ended in another state."}, "notes": ["The moments are spins alone, and a site's is that within a sphere whose radius is about 0.4 of its atom's shortest bond. That holds only a third to three quarters of a 4d or 5d ion's spin.", "The gap in r²SCAN+U may be too narrow, but a U on Mo or W can also open a gap in a crystal that is really a metal."], "caution": "Some of these results are doubtful; see the notes after them.", "structure": {"cell": {"a": 9.486, "b": 6.754, "c": 5.901, "beta": 128.4}, "sites": [["K", "2a", 0, 0, 0], ["Li", "4c", 0.1806, 0.1623, 0.694], ["Mo", "2b", 0, 0.6631, 0.5], ["F", "2b", 0, 0.3575, 0.5], ["F", "2b", 0, 0.9715, 0.5], ["F", "4c", 0.1699, 0.6782, 0.3941], ["F", "4c", 0.2227, 0.6695, 0.9297]], "relaxed_in": "r²SCAN+U (U = 2.7 eV on Mo)", "starting_structure": "a calculated one from the Alexandria database"}, "values": {"magnetic_order": "ferromagnetic", "kind_of_order_is_decided_in_this_method": false, "net_moment_μB_per_formula_unit": 3.0, "magnetisation_T": 0.24, "site_moments_μB": {"Mo": 1.75}, "list_of_orders": [{"order": "parallel spins", "energy_meV_per_magnetic_atom": 0}, {"order": "spins opposed in half of the Mo–Mo pairs at 5.82 Å, all at 5.90 Å and all at 6.75 Å", "energy_meV_per_magnetic_atom": 0.0}, {"order": "spins opposed in half of the Mo–Mo pairs at 5.82 Å, none at 5.90 Å and all at 6.75 Å", "energy_meV_per_magnetic_atom": 0.0}, {"order": "spins opposed in half of the Mo–Mo pairs at 5.82 Å, all at 5.90 Å and none at 6.75 Å", "energy_meV_per_magnetic_atom": 0.1}, {"order": "spins opposed in all of the Mo–Mo pairs at 5.82 Å, none at 5.90 Å and none at 6.75 Å", "energy_meV_per_magnetic_atom": 0.2}]}, "ground_state": {"method": "r²SCAN+U", "program": "dft", "energy_above_hull_meV_per_atom": 32}, "notes_on_the_results": {"notes": ["By their coarse meshes of k-points, the list's energies can be several meV off.", "The lowest orders that were compared lie within 1 meV per magnetic atom of each other, so in this method the crystal would order only below about 10 K, if at all, unless other pairs of spins couple more strongly.", "The crystal's relaxation began in space group P1 with 10 atoms in the primitive cell, and ended within 0.03 Å of the higher symmetry of space group C2.", "The magnetic order is undecided, since the lowest states are too close to rank with confidence. One of them has opposed spins and no net moment, and the values are for another.", "This is the lowest state found from 13 collinear starts. The list's distances and energies, per Mo, are from rougher runs with fewer k-points, on one structure close to the final one. With the two compared states relaxed and with the full k-points, the best other state lies within 0.1 meV per Mo of it. In the rougher runs, an opposed order at +0.1 meV per Mo has a gap in r²SCAN+U that is 0.15 eV wider than parallel spins'."]}}